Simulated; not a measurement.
{"formula": "Eu2TeI2", "space_group": "P-3m1", "property": "effective masses", "method": {"name": "r²SCAN+rVV10 without spin–orbit coupling or phonons, as the bare bands' conductivity masses, averaged over each edge's carriers at 300 K", "program": "The DFT code and BoltzTraP2 26.3.1", "known_error": "We have no test on magnets or on bands as narrow as its holes', whose masses depend strongly on the functional, and whose real carriers often hop as small polarons."}, "notes": ["A carrier's mass is the harmonic mean over directions.", "The distance to the next band is the least at one k-point, among the states within 0.1 eV of the edge.", "A density-of-states mass is that of one band with both spins which would hold as many carriers.", "Spin–orbit coupling splits a degenerate valence top, and can make the holes' density-of-states mass lighter.", "The moments are held in their order, which a real crystal may have lost at 300 K. Another order, even of nearly the same energy, can halve or double a heavy mass.", "Values are capped at 50 mₑ. A heavier mass is only rough, and the interpolation's noise can make it far too light.", "r²SCAN+rVV10 puts europium's filled 4f states too high, so the holes here may be theirs where a real crystal's aren't.", "The remaining notes are on the crystal's structure and ground state.", "r²SCAN can make the volume of a compound of divalent Eu 5% too small.", "r²SCAN puts europium's filled 4f states too high, so the real gap may be much wider than r²SCAN's.", "The ground state's two gaps alone don't show whether spin–orbit coupling has inverted the bands.", "With spin–orbit coupling a gap in r²SCAN+rVV10 is usually too narrow, unless the bands are inverted, so it needn't be nearer the real one than the gap without.", "r²SCAN+rVV10 can choose the wrong magnetic order, or give one to a crystal that really has none."], "caution": "Some of these results are doubtful; see the notes after them.", "structure": {"cell": {"a": 4.624, "c": 10.78}, "sites": [["Eu", "2d", "1/3", "2/3", 0.1752], ["Te", "1a", 0, 0, 0], ["I", "2d", "1/3", "2/3", 0.6563]], "relaxed_in": "r²SCAN+rVV10", "starting_structure": "a calculated one, made by putting other elements into a structure from the Materials Project or the Crystallography Open Database and relaxing it with the learned potential PET-OMat"}, "values": {"electron_mass_mₑ": 0.42, "electron_masses_by_direction_mₑ": {"in the ab plane": 0.35, "along c": 0.7}, "electron_density_of_states_mass_mₑ": 0.69, "effective_density_of_conduction_states_at_300_K_per_cm3": 1.4e+19, "conduction_bottom_at": "M", "distance_to_the_next_conduction_band_of_its_spin_eV": 1.55, "distance_to_the_conduction_bottom_of_the_other_spin_eV": 0.47, "hole_mass_mₑ": 5.8, "hole_masses_by_direction_mₑ": {"in the ab plane": 4.0, "along c": "over 50"}, "hole_density_of_states_mass_mₑ": 5.3, "effective_density_of_valence_states_at_300_K_per_cm3": 3.1e+20, "valence_top_at": "Γ", "distance_to_the_next_valence_band_of_its_spin_eV": 0.0, "distance_to_the_valence_top_of_the_other_spin_eV": 2.27}, "ground_state": {"method": "r²SCAN+rVV10", "program": "dft", "energy_above_hull_meV_per_atom": 10, "magnetic_order": "ferromagnetic", "kind_of_order_is_decided_in_this_method": false}, "notes_on_the_results": {"notes": ["Spin–orbit coupling, which is left out, takes much of r²SCAN+rVV10's gap, so the real masses may be far from these, and even several times lighter.", "Holes, whose edge lies at Γ: 4.05 mₑ in the ab plane and 52 along c, with a harmonic mean of 5.85. Their density-of-states mass, that of one band with both spins which would hold as many carriers as all their valleys do, is 5.33 mₑ. Two bands of one spin meet at the edge, to within 5 meV. The other spin's edge lies about 2.27 eV lower.", "The gap of these bands, 0.26 eV, is well under HSE06's, 1.88, so their edges may be other states than the real ones, or have other shapes.", "The remaining notes are on the crystal's structure and ground state.", "The magnetic order is undecided, since the lowest states are too close to rank with confidence.", "The gap depends on the order: in r²SCAN+rVV10 and on the same k-points, another state, with opposed spins and no net moment, has a gap that is 0.09 eV wider."]}, "run_times": {"this_property": ["r²SCAN+rVV10 single point with band energies, 2 runs (5 atoms, 256 k-points, spin-polarised): 24 s (bands at 1 k-point) and 41 s (bands at 31 k-points) on 4 vCPUs (Intel Xeon).", "r²SCAN+rVV10 single point with band energies, 5 runs (5 atoms, 256 k-points, spin-polarised): from 8 s (bands at 160 k-points) to 26 s (bands at 320 k-points) on 16 vCPUs, summing to 79 s.", "BoltzTraP2, band interpolation and Boltzmann transport (5 atoms, 16 bands, 591 irreducible k-points): 36 s on 4 vCPUs (AMD EPYC).", "Together these used 28 vCPU-minutes."]}}